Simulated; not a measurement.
{"formula": "LiEu2Si3", "space_group": "C2/m", "property": "magnetic ground state among collinear orders", "method": {"name": "r²SCAN", "program": "dft", "known_error": "On compounds whose moments are Eu's in our tests, it told rightly whether a magnet has a net moment or is an antiferromagnet in 40 of 65, gave a net moment to 25 of the 51 antiferromagnets, and gave moments to all 6 that have no magnetic order. Its competing phases and elements may have used one too. Put on one zero, their energies agreed within 0.13 meV per atom in nine of ten, but about one magnetic run in fifty ended in another state."}, "notes": ["The moments are spins alone, and a site's is that within a sphere whose radius is about 0.4 of its atom's shortest bond.", "A label such as Eu1 counts that element's sites, in the structure's order.", "r²SCAN puts Eu's filled 4f levels too high, which narrows the gap of a compound of divalent Eu or closes it, and its volume can be 5% too small.", "r²SCAN can choose the wrong magnetic order in a metal."], "caution": "Some of these results are doubtful; see the notes after them.", "values": {"magnetic_order": "antiferromagnetic", "kind_of_order_is_decided_in_this_method": true, "net_moment_μB_per_formula_unit": 0.0, "site_moments_μB": {"Eu1": [6.79, -6.79], "Eu2": [6.74, -6.74], "Si3": [0.06, -0.06]}, "list_of_orders": [{"order": "the ground state's order (spins opposed in all of the Eu2–Eu2 pairs at 3.87 Å, none of the Eu1–Eu2 pairs at 3.90 Å and none of the Eu1–Eu1 pairs at 4.39 Å)", "energy_meV_per_magnetic_atom": -9.9}, {"order": "spins opposed in none of the Eu2–Eu2 pairs at 3.87 Å, half of the Eu1–Eu2 pairs at 3.90 Å and none of the Eu1–Eu1 pairs at 4.39 Å", "energy_meV_per_magnetic_atom": -9.0}, {"order": "spins opposed in none of the Eu2–Eu2 pairs at 3.87 Å, half of the Eu1–Eu2 pairs at 3.90 Å and all of the Eu1–Eu1 pairs at 4.39 Å", "energy_meV_per_magnetic_atom": -5.5}, {"order": "parallel spins", "energy_meV_per_magnetic_atom": 0}]}, "structure": {"cell": {"a": 15.327, "b": 4.505, "c": 7.788, "beta": 104.73}, "sites": [["Li", "4i", 0.2134, 0, 0.2705], ["Eu", "4i", 0.3771, 0, 0.0635], ["Eu", "4i", 0.3872, 0, 0.5692], ["Si", "4i", 0.044, 0, 0.1467], ["Si", "4i", 0.0462, 0, 0.6488], ["Si", "4i", 0.2037, 0, 0.7141]], "relaxed_in": "r²SCAN", "starting_structure": "a calculated one from the Materials Project"}, "ground_state": {"method": "r²SCAN", "program": "dft", "energy_above_hull_meV_per_atom": 0}, "notes_on_the_results": {"notes": ["By their coarse meshes of k-points, the list's energies can be several meV off.", "Spins are opposed in all of the Eu2–Eu2 pairs at 3.87 Å and in none of the Eu1–Eu2 pairs at 3.90 Å. The spins form (100) layers 3.5 to 3.9 Å apart, two up and two down.", "This is the lowest state found from 26 collinear starts. The list's distances and energies, per Eu, are from rougher runs with fewer k-points, on the structure relaxed from parallel spins. With the full k-points, and relaxed only where that promised a gain, this state lies 11.0 meV per Eu below parallel spins. Relaxing this order promised next to no gain, so its structure is the one to which the parallel start relaxed. The list leaves out further states, from −4.4 up."]}}